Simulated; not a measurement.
{"formula": "C10H15N3OS", "space_group": "P-1", "property": "electric field gradients and quadrupole couplings", "method": {"name": "r²SCAN+rVV10", "program": "dft", "known_error": "In our tests on 74 crystals, 83 quadrupole couplings of various elements lay typically 10% from the measured ones, and within 25% four times in five, though small ones can be far off."}, "notes": ["The gradients are for atoms at rest. Vzz is the tensor's principal value of largest size. A coupling is the size of eQVzz/h, for the isotope's tabulated quadrupole moment Q (Stone, IAEA, INDC(NDS)-0833, 2021). A site's number counts its element's sites in the structure's order.", "Our tests had no ²H, and no ¹⁴N in a molecule. Where water or a CH₃, NH₃ or NH₄ group turns, a measured coupling is an average, and can be far smaller.", "The remaining notes are on the crystal's structure and ground state.", "In a crystal of molecules, the gap in r²SCAN+rVV10 was typically 35 to 45% narrower than by G₀W₀ in our tests."], "caution": "Some of these results are doubtful; see the notes after them.", "structure": {"cell": {"a": 7.457, "b": 8.141, "c": 9.738, "alpha": 87.57, "beta": 68.09, "gamma": 85.12}, "sites": [["C", "2i", 0.0313, 0.2008, 0.0924], ["C", "2i", 0.0541, 0.3443, 0.6514], ["C", "2i", 0.1911, 0.246, 0.3882], ["C", "2i", 0.1836, 0.7578, 0.8193], ["C", "2i", 0.2172, 0.2418, 0.5361], ["C", "2i", 0.2618, 0.6071, 0.8831], ["C", "2i", 0.3191, 0.0272, 0.7263], ["C", "2i", 0.4283, 0.1588, 0.7295], ["C", "2i", 0.4861, 0.8423, 0.1643], ["C", "2i", 0.4858, 0.2869, 0.6166], ["H", "2i", 0.0536, 0.1818, 0.9766], ["H", "2i", 0.0674, 0.4733, 0.6156], ["H", "2i", 0.0877, 0.0896, 0.134], ["H", "2i", 0.0463, 0.2133, 0.4029], ["H", "2i", 0.0883, 0.6911, 0.3384], ["H", "2i", 0.0673, 0.3322, 0.7593], ["H", "2i", 0.1153, 0.3024, 0.0972], ["H", "2i", 0.2093, 0.3714, 0.3433], ["H", "2i", 0.2066, 0.7328, 0.7039], ["H", "2i", 0.1836, 0.5012, 0.8792], ["H", "2i", 0.2414, 0.6275, 0.9982], ["H", "2i", 0.2985, 0.1623, 0.3092], ["H", "2i", 0.3554, 0.8949, 0.8978], ["H", "2i", 0.4157, 0.5771, 0.8211], ["H", "2i", 0.4256, 0.41, 0.4543], ["O", "2i", 0.3881, 0.6192, 0.3883], ["N", "2i", 0.2974, 0.8975, 0.8173], ["N", "2i", 0.4052, 0.2998, 0.5122], ["N", "2i", 0.4166, 0.8451, 0.0756], ["S", "2i", 0.2148, 0.0235, 0.5938]], "relaxed_in": "r²SCAN+rVV10", "starting_structure": "a measured one from the Crystallography Open Database"}, "values": {"sites": {"C1": {"Vzz_1e21_V_per_m2": 0.76, "asymmetry": 0.4}, "C2": {"Vzz_1e21_V_per_m2": 1.09, "asymmetry": 0.49}, "C3": {"Vzz_1e21_V_per_m2": 1.18, "asymmetry": 0.07}, "C4": {"Vzz_1e21_V_per_m2": 3.28, "asymmetry": 0.14}, "C5": {"Vzz_1e21_V_per_m2": -2.69, "asymmetry": 0.9}, "C6": {"Vzz_1e21_V_per_m2": 0.92, "asymmetry": 0.27}, "C7": {"Vzz_1e21_V_per_m2": 2.34, "asymmetry": 0.86}, "C8": {"Vzz_1e21_V_per_m2": -2.37, "asymmetry": 0.73}, "C9": {"Vzz_1e21_V_per_m2": -3.65, "asymmetry": 0.02}, "C10": {"Vzz_1e21_V_per_m2": 3.23, "asymmetry": 0.36}, "H1": {"Vzz_1e21_V_per_m2": 2.81, "asymmetry": 0.03, "isotope": "2H", "quadrupole_coupling_size_MHz": 0.194, "highest_NQR_line_MHz": 0.147}, "H2": {"Vzz_1e21_V_per_m2": 2.75, "asymmetry": 0.03, "isotope": "2H", "quadrupole_coupling_size_MHz": 0.19, "highest_NQR_line_MHz": 0.144}, "H3": {"Vzz_1e21_V_per_m2": 2.76, "asymmetry": 0.02, "isotope": "2H", "quadrupole_coupling_size_MHz": 0.191, "highest_NQR_line_MHz": 0.144}, "H4": {"Vzz_1e21_V_per_m2": 2.8, "asymmetry": 0.04, "isotope": "2H", "quadrupole_coupling_size_MHz": 0.193, "highest_NQR_line_MHz": 0.147}, "H5": {"Vzz_1e21_V_per_m2": 2.69, "asymmetry": 0.04, "isotope": "2H", "quadrupole_coupling_size_MHz": 0.186, "highest_NQR_line_MHz": 0.141}, "H6": {"Vzz_1e21_V_per_m2": 2.82, "asymmetry": 0.03, "isotope": "2H", "quadrupole_coupling_size_MHz": 0.195, "highest_NQR_line_MHz": 0.148}, "H7": {"Vzz_1e21_V_per_m2": 2.8, "asymmetry": 0.02, "isotope": "2H", "quadrupole_coupling_size_MHz": 0.193, "highest_NQR_line_MHz": 0.146}, "H8": {"Vzz_1e21_V_per_m2": 2.73, "asymmetry": 0.03, "isotope": "2H", "quadrupole_coupling_size_MHz": 0.189, "highest_NQR_line_MHz": 0.143}, "H9": {"Vzz_1e21_V_per_m2": 2.6, "asymmetry": 0.07, "isotope": "2H", "quadrupole_coupling_size_MHz": 0.18, "highest_NQR_line_MHz": 0.138}, "H10": {"Vzz_1e21_V_per_m2": 2.84, "asymmetry": 0.03, "isotope": "2H", "quadrupole_coupling_size_MHz": 0.196, "highest_NQR_line_MHz": 0.149}, "H11": {"Vzz_1e21_V_per_m2": 2.77, "asymmetry": 0.04, "isotope": "2H", "quadrupole_coupling_size_MHz": 0.191, "highest_NQR_line_MHz": 0.145}, "H12": {"Vzz_1e21_V_per_m2": 2.8, "asymmetry": 0.03, "isotope": "2H", "quadrupole_coupling_size_MHz": 0.193, "highest_NQR_line_MHz": 0.147}, "H13": {"Vzz_1e21_V_per_m2": 2.92, "asymmetry": 0.21, "isotope": "2H", "quadrupole_coupling_size_MHz": 0.202, "highest_NQR_line_MHz": 0.162}, "H14": {"Vzz_1e21_V_per_m2": 2.78, "asymmetry": 0.03, "isotope": "2H", "quadrupole_coupling_size_MHz": 0.192, "highest_NQR_line_MHz": 0.146}, "H15": {"Vzz_1e21_V_per_m2": 2.79, "asymmetry": 0.23, "isotope": "2H", "quadrupole_coupling_size_MHz": 0.193, "highest_NQR_line_MHz": 0.156}, "O": {"Vzz_1e21_V_per_m2": -13.6, "asymmetry": 0.57, "isotope": "17O", "quadrupole_coupling_size_MHz": 8.42, "highest_NQR_line_MHz": 2.39}, "N1": {"Vzz_1e21_V_per_m2": -7.1, "asymmetry": 0.38, "Vzz_axis": "at 89° to the line to its nearest atom, an H", "isotope": "14N", "quadrupole_coupling_size_MHz": 3.51, "highest_NQR_line_MHz": 2.96}, "N2": {"Vzz_1e21_V_per_m2": -8.29, "asymmetry": 0.33, "Vzz_axis": "at 76° to the line to its nearest atom, an H", "isotope": "14N", "quadrupole_coupling_size_MHz": 4.1, "highest_NQR_line_MHz": 3.41}, "N3": {"Vzz_1e21_V_per_m2": -6.77, "asymmetry": 0.55, "Vzz_axis": "towards a neighbouring C", "isotope": "14N", "quadrupole_coupling_size_MHz": 3.34, "highest_NQR_line_MHz": 2.97}, "S": {"Vzz_1e21_V_per_m2": -22.1, "asymmetry": 0.77, "isotope": "33S", "quadrupole_coupling_size_MHz": 37.1, "highest_NQR_line_MHz": 20.3}}}, "ground_state": {"method": "r²SCAN+rVV10", "program": "dft", "energy_above_hull_meV_per_atom": 161, "magnetic_order": "none"}, "notes_on_the_results": {"notes": ["By Löwdin's projections, N1's p orbital along the axis of Vzz holds 1.57 electrons, and the two across it 1.24 each on average; N2's p orbital along the axis of Vzz holds 1.64 electrons, and the two across it 1.22 each on average; N3's p orbital along the axis of Vzz holds 1.48 electrons, and the two across it 1.15 each on average. These counts move charge from anions to cations, so they compare only between sites with like neighbours, and to about 0.03 electron. In our tests such counts followed large changes of a gradient, but not always those of about 10%.", "Where the asymmetry is near 1, Vzz's sign and axis say little.", "The remaining notes are on the crystal's structure and ground state.", "Its volume ends 7% smaller than in the measured structure from which it began. The calculation leaves out thermal and zero-point expansion."]}, "run_times": {"this_property": ["r²SCAN+rVV10 single point with electric field gradients (60 atoms, 80 k-points): 23 s on 16 vCPUs (AMD EPYC).", "r²SCAN+rVV10 single point (60 atoms, 80 k-points): 35 s on 16 vCPUs (AMD EPYC).", "Together these used 15 vCPU-minutes."]}}